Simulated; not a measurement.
{"formula": "Ba4IrAg3", "space_group": "Pm", "property": "orbital make-up of the electronic states", "method": {"name": "r²SCAN, with Löwdin's projections of the states", "program": "our DFT code", "known_error": "In our tests on 61 crystals, our DFT code and VASP agreed within 0.05 eV on a centre and 1 point on a share nine times in ten, but another choice of orbitals often changes a share by 10 to 60% of itself, and typically moves a centre by 0.1 eV, or by 0.3 for an early metal's d and 0.7 for a metal's p."}, "notes": ["Our DFT code projects the states on free atoms' orbitals, made orthogonal by Löwdin's method, and our own script averages over energy, so counts and shares are approximate.", "A shell's centre is the mean energy of the middle 80% of its filled states, over all its element's atoms, and its marks are the means around their 10% and 90% points. Its count includes its share of the bonds, so a formally empty shell has one too.", "Energies are from the Fermi level, and states are counted down to −12 eV, or −17 for Ba 5p. A shell may have gaps between its marks, so its centre is a mean and needn't be a level. Weight in a distant band can pull a mark far out, and the centre too.", "Densities of states are of both spins, and are converged to about 5%, except beside narrow peaks and in dips. Those at the Fermi level are averaged over about 0.1 eV, so beside a steep edge they take in its tail.", "The rest of the states lies in shells that aren't named, such as most elements' outer s, or in no orbital, as between the atoms. Most metals' empty p shells aren't projected on, so their neighbours' counts and shares take in part of that weight.", "The empty d shell of Ba is projected on for the shares, and not for the counts.", "The d shell of Ba is wide enough to take in part of the neighbours' states, so its weight at the Fermi level can be too high.", "These states are calculated without spin–orbit coupling, which would split Ba 5p and Ir 5d."], "structure": {"cell": {"a": 6.518, "b": 4.755, "c": 8.653, "beta": 90.34}, "sites": [["Ba", "1a", 0, 0, 0], ["Ba", "1a", 0.2602, 0, 0.4764], ["Ba", "1b", 0.5059, 0.5, 0.8799], ["Ba", "1b", 0.7276, 0.5, 0.3285], ["Ir", "1a", 0.4994, 0, 0.137], ["Ag", "1a", 0.7675, 0, 0.6339], ["Ag", "1b", 0.2485, 0.5, 0.2036], ["Ag", "1b", 0.9907, 0.5, 0.6992]], "relaxed_in": "r²SCAN", "starting_structure": "a calculated one from the Open Quantum Materials Database"}, "values": {"filled_shells": {"Ba 5p": {"electrons_per_atom": 6.0, "centre_eV": -14.13, "lower_mark_eV": -14.5, "upper_mark_eV": -13.9}, "Ir 5d": {"electrons_per_atom": 8.8, "centre_eV": -1.48, "lower_mark_eV": -2.2, "upper_mark_eV": -1.1}, "Ag 4d": {"electrons_per_atom": 9.9, "centre_eV": -5.0, "lower_mark_eV": -5.5, "upper_mark_eV": -4.4}}, "states_at_the_fermi_level_per_eV_per_atom": 0.62, "mean_states_per_eV_per_atom_in_ranges_from_the_fermi_level": {"−1.5 to 0 eV": 0.74, "−0.3 to 0 eV": 0.53, "0 to 0.3 eV": 0.66, "0 to 1.5 eV": 0.98}, "shares_at_the_fermi_level_percent": {"Ba 5d": 57, "Ir 5d": 8, "Ag 4d": 2, "the rest": 33}, "states_at_the_fermi_level_per_eV_per_atom_of_its_element": {"Ba 5d": 0.7, "Ir 5d": 0.39, "Ag 4d": 0.025}}, "ground_state": {"method": "r²SCAN", "program": "our DFT code", "energy_above_hull_meV_per_atom": 58, "magnetic_order": "none"}, "notes_on_the_results": {"notes": ["Within 1.5 eV of the Fermi level the density of states, per eV and atom and averaged over about 0.1 eV, is highest (2.75) at the lower end of that range. Within 1.5 eV of the Fermi level it is lowest (0.075) at −0.70 eV."]}, "run_times": {"this_property": ["Our DFT code, r²SCAN single point with density of states, 2 runs (8 atoms, 192 k-points, 1,120-point k-mesh for the density of states): 69 to 72 s each on 16 vCPUs (AMD EPYC).", "Of these, the runs added for the analysis of the shells (methods run: r²SCAN) used 18 vCPU-minutes.", "Of these, the runs added for the analysis of the Fermi level (methods run: r²SCAN) used 19 vCPU-minutes.", "A calculation may also rest on runs that weren't added for it."]}}